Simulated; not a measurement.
{"formula": "Na2AcCrH8", "space_group": "P-3m1", "property": "relaxed structure and formation energy", "method": {"name": "r²SCAN", "program": "dft", "known_error": "On compounds other than oxides and halides in our tests, it missed measured formation enthalpies by 0.06 eV per atom and volumes by 1.6% on average."}, "notes": ["A learned potential took the relaxation's first steps, and DFT finished it. No distortion of lower symmetry was looked for, except any that an order of spins or orbitals brings, so the crystal may be unstable against one.", "The values with spin–orbit coupling rest on a further run, with no atom moved and the spins started along c. All the others leave it out.", "The hull is built from a list of measured and predicted phases of these elements, in the same method. Most of those were relaxed by a learned potential and then loosely by DFT, which in a few left the potential's cell as it was.", "In our tests the cohesive energies of 22 transition metals missed by 0.4 eV per atom on average, and a compound carries its elements' errors in proportion.", "The formation energy leaves out zero-point energy, which matters with so much hydrogen.", "A label such as H1 counts that element's sites, in the structure's order.", "The formation energy is relative to bcc Na, fcc Ac, antiferromagnetic bcc Cr and H₂ molecules.", "Our list of phases has no other structure of this formula, so none was compared.", "Actinium has no stable isotope, so this crystal is radioactive.", "Its gap is called direct or indirect in the zone of the magnetic cell, which is twice as large as the crystal's primitive cell and folds its bands.", "r²SCAN can choose the wrong magnetic order, or give one to a crystal that really has none."], "caution": "Some of these results are doubtful; see the notes after them.", "structure": {"cell": {"a": 4.892, "c": 6.688}, "sites": [["Na", "2d", "1/3", "2/3", 0.375], ["Ac", "1a", 0, 0, 0], ["Cr", "1b", 0, 0, 0.5], ["H", "2d", "1/3", "2/3", 0.0411], ["H", "6i", 0.1561, 0.8439, 0.6607]], "relaxed_in": "r²SCAN", "before_relaxation": {"source": "a calculated one from the Alexandria database", "space_group": "P-3m1", "cell": {"a": 4.87, "c": 6.665}, "sites": [["Na", "2d", "1/3", "2/3", 0.3699], ["Ac", "1a", 0, 0, 0], ["Cr", "1b", 0, 0, 0.5], ["H", "2d", "1/3", "2/3", 0.035], ["H", "6i", 0.1568, 0.8432, 0.663]]}}, "values": {"formation_energy_eV_per_atom": -0.333, "energy_above_hull_meV_per_atom": 39, "cohesive_energy_eV_per_atom": 2.65, "band_gap_eV": 2.38, "gap_is_direct": true, "least_direct_gap_eV": 2.38, "density_g_per_cm3": 3.99, "volume_Å3_per_atom": 11.55, "magnetic_order": "antiferromagnetic", "kind_of_order_is_decided_in_this_method": true, "net_moment_μB_per_formula_unit": 0.0, "formation_energy_with_spin_orbit_eV_per_atom": -0.331, "band_gap_with_spin_orbit_eV": 2.38, "dimensions_of_bonding": 3, "is_polar": false, "nearest_neighbours_Å": {"Cr–H": 1.7, "Na–H": 2.23, "Ac–H": 2.63}, "neighbours": {"Na": "10 H (1 at 2.23, 3 at 2.43 and 6 at 2.46 Å)", "Ac": "12 H (6 at 2.63 and 6 at 2.84 Å) [distorted AcH₁₂ icosahedron]", "Cr": "6 H at 1.70 Å [CrH₆ octahedron, angles 84 to 96°]", "H1": "1 Na at 2.23 Å and 3 Ac at 2.84 Å", "H2": "1 Cr at 1.70 Å, 3 Na (1 at 2.43 and 2 at 2.46 Å) and 1 Ac at 2.63 Å"}, "shortest_distances_of_other_pairs_Å": {"Na–Cr": 2.95, "Na–Na": 3.28, "Ac–Cr": 3.34, "Na–Ac": 3.78}, "lowest_mixture_of_other_formulas": [{"formula": "Na3CrH6", "space_group": "Pnma", "share_of_atoms": 0.556, "formation_energy_eV_per_atom": -0.263, "structure_is_by_analogy": true}, {"formula": "AcH3", "space_group": "Fm-3m", "share_of_atoms": 0.333, "formation_energy_eV_per_atom": -0.675, "structure_is_from": "the Materials Project"}, {"formula": "CrH2", "space_group": "I4/mmm", "share_of_atoms": 0.083, "formation_energy_eV_per_atom": -0.004, "structure_is_from": "the Materials Project"}, {"formula": "H2", "share_of_atoms": 0.028}], "energy_above_that_mixture_meV_per_atom": 39}, "notes_on_the_results": {"notes": ["Through its 10 H, Na shares faces with 3 Na, 3 Ac and 3 Cr, and corners with 6 Na and 3 Ac. Through its 12 H, Ac shares faces with 6 Na and 2 Cr, edges with 6 Ac, and corners with 6 Na. Through its 6 H, Cr shares faces with 6 Na and 2 Ac.", "Without a U, the gap in r²SCAN of a compound with moments on an open d shell can be several times too narrow."]}, "run_times": {"relaxation_and_ground_state": ["The learned potential PET-OMat, first guess at the structure, which DFT may not use (12 atoms): 12 s on 4 vCPUs (AMD EPYC).", "r²SCAN single point, 6 runs: from 7 s (12 atoms, 100 k-points, light settings) to 33 s (12 atoms, 288 k-points, spin-polarised) on 4 vCPUs (Intel Xeon), summing to 1.9 min.", "r²SCAN single point, 3 runs (24 atoms, spin-polarised): from 5 s (72 k-points, light settings) to 25 s (144 k-points) on 16 vCPUs, summing to 40 s.", "r²SCAN relaxation (12 atoms, 100 k-points, spin-polarised, 9 steps): 43 s on 16 vCPUs (Intel Xeon).", "r²SCAN single point with band energies, 3 runs (24 atoms, spin-polarised): from 31 s (144 k-points, bands at 33 k-points) to 63 s (144 k-points, bands at 89 k-points) on 16 vCPUs (Intel Xeon), summing to 2.1 min.", "r²SCAN+SOC single point with band energies (24 atoms, 24 k-points, bands at 9 k-points): 83 s on 16 vCPUs (Intel Xeon).", "Together these used 86 vCPU-minutes."]}}